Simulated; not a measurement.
{"formula": "WO3", "space_group": "P2_1/c", "property": "core-level binding energy in X-ray photoemission", "of": {"line": "O 1s"}, "method": {"name": "HSE06 without the valence electrons' spin–orbit coupling, with a core electron taken out of one atom in a supercell of 64 atoms, and the valence electrons relaxed (ΔSCF)", "program": "dft", "known_error": "In our tests without moments, this calculation in HSE06 missed 25 measured lines of B to Ti by 0.45 eV on average, mostly on the low side."}, "notes": ["The hole leaves the supercell charged. The DFT code adds 0.41 eV for its periodic images, with the electrons' permittivity of 4.7 to 6.1 that it gives in r²SCAN.", "Counted from the valence band's top, an energy tells as much of that top as of the atom's charge, and a spectrum that is counted from the Fermi level would lie higher.", "The sites of O are numbered as the structure lists them, and a value without a site is the mean over its atoms.", "The energies are the calculation's own, with no measured line to set their scale. In the supercell, the DFT code's search for a lower state of the electrons was off. Satellites, vibrations and surfaces are left out.", "The remaining notes are on the crystal's structure and ground state.", "The gap in r²SCAN is typically 20 to 30% too narrow, by our tests."], "structure": {"cell": {"a": 7.341, "b": 7.554, "c": 10.603, "beta": 133.12}, "sites": [["W", "4e", 0.0331, 0.0301, 0.2807], ["W", "4e", 0.4688, 0.5255, 0.7168], ["O", "4e", 0.0229, 0.2406, 0.7353], ["O", "4e", 0.2134, 0.0106, 0.9951], ["O", "4e", 0.2238, 0.0355, 0.5055], ["O", "4e", 0.2787, 0.5339, 0.2787], ["O", "4e", 0.2801, 0.5336, 0.7807], ["O", "4e", 0.5026, 0.7405, 0.2206]], "relaxed_in": "r²SCAN", "starting_structure": "a measured one from the Crystallography Open Database"}, "values": {"binding_energy_from_the_valence_band_top_eV": 526.76, "binding_energy_from_the_valence_band_top_by_site_eV": {"O1": 526.76, "O2": 526.82, "O3": 526.82, "O4": 526.68, "O5": 526.68, "O6": 526.81}, "counted_from": "the valence band's top"}, "ground_state": {"method": "r²SCAN", "program": "dft", "energy_above_hull_meV_per_atom": 0, "magnetic_order": "none"}, "notes_on_the_results": {"notes": ["The same calculation in plain r²SCAN gives a mean of 528.11 eV. Part of that difference is the core's own, and alike in all of the element's crystals."]}, "run_times": {"this_property": ["HSE06 single point (32 atoms, 16 k-points): 28 s on 16 vCPUs (AMD EPYC).", "r²SCAN DFPT permittivity and Born charges with their ground state (32 atoms, 48 k-points, 48-point k-mesh for the density and further k-points of its own for the field's response): 2.6 min on 16 vCPUs (AMD EPYC).", "pydefect, image-charge correction: 3 s on 4 vCPUs (AMD EPYC).", "HSE06 ΔSCF core-level binding energy from a ground state and a spin-polarised core-hole run, 6 runs (64 atoms, 8 k-points): 17 to 22 min each on 32 vCPUs (AMD EPYC), summing to 2.0 h.", "r²SCAN single point (32 atoms, 16 k-points): 14 s on 4 vCPUs (AMD EPYC).", "r²SCAN ΔSCF core-level binding energy from a ground state and a spin-polarised core-hole run, 6 runs (64 atoms, 8 k-points): 68 to 87 s each on 16 vCPUs (AMD EPYC), summing to 7.7 min.", "Together these used 66 vCPU-hours."]}}